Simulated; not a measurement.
{"formula": "BaAg2SiSe4", "space_group": "I-42m", "property": "Seebeck coefficient against doping and temperature", "of": {"carriers": "electrons"}, "method": {"name": "Boltzmann equation at a constant relaxation time, on r²SCAN's bands with spin–orbit coupling and without rVV10", "program": "The DFT code and BoltzTraP2 26.3.1", "known_error": "In our tests on 18 doped crystals with gaps under 1 eV in r²SCAN, it missed 76 measured coefficients by 24 μV/K in the median, and nine in ten by under 100."}, "notes": ["BoltzTraP2 interpolated the bands from 92 k-points that symmetry leaves distinct, and misses further points near the edges by about 1 meV.", "Each mass is that of one parabolic band with as many electrons and the same conductivity or Seebeck coefficient. Those are of the electrons alone, and count the undoped crystal's own among them.", "The values without an axis are for grains of all orientations side by side.", "While one sign of carrier conducts, the coefficient depends on how the relaxation time changes with energy, and not on its length. The second set of values has scattering in proportion to the density of states, which in doped crystals missed measurements by more, nearly always falling short, and sometimes had the wrong sign.", "The highest power factor is sought among the dopings of 10¹⁷ to 10²¹ per cm³ that give the coefficient the carriers' own sign, and leave the Fermi level within 0.5 eV of the gap.", "Doping only moves the Fermi level in the static crystal's bands, which is crude at 10²¹ per cm³. Phonon drag and polarons are left out, and whether the crystal can be so doped or so heated isn't calculated.", "The remaining notes are on the crystal's structure and ground state.", "r²SCAN+rVV10 puts Cu's and Ag's filled d levels too high, so such a compound's gap is typically 0.6 to 1.1 eV too narrow, and can close."], "caution": "Some of these results are doubtful; see the notes after them.", "values": {"net_doping_per_cm3": [1e+18, 1e+19, 1e+20, 1e+21], "seebeck_coefficient_microvolt_per_K": {"300 K": [-282, -113, -31, null], "600 K": [-373, -187, -61, null], "900 K": [-400, -238, -90, null]}, "seebeck_coefficient_with_scattering_by_density_of_states_microvolt_per_K": {"300 K": [-232, -76, -14, null], "600 K": [-319, -138, -27, null], "900 K": [-360, -182, -42, null]}, "seebeck_coefficient_by_axis_microvolt_per_K": {"a": {"300 K": [-283, -114, -32, null], "600 K": [-374, -188, -62, null], "900 K": [-401, -240, -91, null]}, "c": {"300 K": [-280, -111, -29, null], "600 K": [-369, -183, -58, null], "900 K": [-395, -233, -88, null]}}, "conductivity_over_relaxation_time_1e18_per_ohm_m_s": {"300 K": [0.15, 1.4, 11, null], "600 K": [0.14, 1.3, 11, null], "900 K": [0.14, 1.3, 11, null]}, "conductivity_over_relaxation_time_by_axis_1e18_per_ohm_m_s": {"a": {"300 K": [0.17, 1.6, 14, null], "600 K": [0.16, 1.6, 13, null], "900 K": [0.16, 1.5, 13, null]}, "c": {"300 K": [0.098, 0.93, 6.8, null], "600 K": [0.09, 0.87, 6.7, null], "900 K": [0.089, 0.81, 6.5, null]}}, "undoped_seebeck_coefficient_microvolt_per_K": {"600 K": -261, "900 K": -188}, "undoped_seebeck_coefficient_with_scattering_by_density_of_states_microvolt_per_K": {"600 K": -528, "900 K": -375}, "undoped_seebeck_coefficient_by_axis_microvolt_per_K": {"a": {"600 K": -259, "900 K": -189}, "c": {"600 K": -269, "900 K": -187}}, "undoped_conductivity_over_relaxation_time_1e18_per_ohm_m_s": {"600 K": 0.0025, "900 K": 0.044}, "undoped_conductivity_over_relaxation_time_by_axis_1e18_per_ohm_m_s": {"a": {"600 K": 0.0029, "900 K": 0.052}, "c": {"600 K": 0.0016, "900 K": 0.028}}, "undoped_carriers_of_each_sign_per_cm3": {"600 K": 1.2e+16, "900 K": 2.4e+17}, "fermi_level_above_the_conduction_band_bottom_eV": {"300 K": [-0.01, 0.08, 0.35, null], "600 K": [-0.09, 0.05, 0.34, null], "900 K": [-0.19, 0.01, 0.32, null]}, "conductivity_mass_in_electron_masses": {"300 K": [0.19, 0.2, 0.25, null], "600 K": [0.21, 0.21, 0.25, null], "900 K": [0.22, 0.22, 0.26, null]}, "seebeck_mass_in_electron_masses": {"300 K": [0.19, 0.19, 0.22, null], "600 K": [0.2, 0.2, 0.22, null], "900 K": [0.2, 0.21, 0.23, null]}, "highest_power_factor_over_relaxation_time_1e10_W_per_m_K2_s": {"300 K": 1.8, "600 K": 5.0, "900 K": 9.2}, "doping_at_that_power_factor_per_cm3": {"300 K": 7e+18, "600 K": 2e+19, "900 K": 5e+19}, "seebeck_coefficient_at_that_power_factor_microvolt_per_K": {"300 K": -137, "600 K": -130, "900 K": -130}, "gap_of_these_bands_eV": 0.71}, "structure": {"cell": {"a": 7.073, "c": 8.221}, "sites": [["Ag", "4d", 0, 0.5, 0.25], ["Ba", "2a", 0, 0, 0], ["Si", "2b", 0, 0, 0.5], ["Se", "8i", 0.1887, 0.1887, 0.3458]], "relaxed_in": "r²SCAN+rVV10", "starting_structure": "a calculated one from the Open Quantum Materials Database"}, "ground_state": {"method": "r²SCAN+rVV10", "program": "dft", "energy_above_hull_meV_per_atom": 0, "magnetic_order": "none"}, "notes_on_the_results": {"notes": ["The undoped crystal's own electrons and holes change the coefficient by 10 μV/K or more up to 10¹⁸ per cm³ at 900 K, and the second set's often at heavier doping and lower temperature too. Those values hang on the gap, and on giving electrons and holes the same relaxation time. r²SCAN usually makes a gap too narrow. HSE06 gives these bands a gap of 1.21 eV.", "The bands have a gap of 0.71 eV, against a gap of 0.71 eV without spin–orbit coupling.", "Within 0.3 eV of their bottom, the conduction bands have minima at Γ (one valley).", "The undoped values hang on the gap, and the coefficient above all on the assumption that electrons and holes have the same relaxation time. At 600 K they hold only for a perfect crystal, since a real one's defects can outnumber so few carriers. At 300 K the gap is too wide for the sums to give them.", "A null Seebeck coefficient at one doping is where the Fermi level would lie over 0.5 eV beyond the gap, which wasn't calculated."]}, "run_times": {"this_property": ["r²SCAN single point, 2 runs (8 atoms): 7 s (75 k-points) and 13 s (192 k-points) on 4 vCPUs (AMD EPYC).", "r²SCAN single point with band energies, 2 runs (8 atoms, 5×5×5 k-mesh): 11 s (bands at 6 k-points) and 25 s (bands at 66 k-points) on 4 vCPUs (AMD EPYC).", "r²SCAN+SOC single point with band energies, 4 runs (8 atoms, 5×5×5 k-mesh): from 14 s (bands at 15 k-points) to 40 s (bands at 55 k-points) on 16 vCPUs (AMD EPYC), summing to 93 s.", "BoltzTraP2, band interpolation and Boltzmann transport (8 atoms, 6 bands, 92 irreducible k-points): 6 s on 4 vCPUs (AMD EPYC).", "BoltzTraP2, band interpolation and search for valleys (8 atoms, 6 bands, 92 irreducible k-points): 5 s on 4 vCPUs (AMD EPYC).", "Together these used 29 vCPU-minutes."]}}